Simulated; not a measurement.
{"formula": "Cs2AgZn2F7", "space_group": "I4/mmm", "property": "relaxed structure and formation energy", "method": {"name": "r²SCAN", "program": "dft", "known_error": "On oxides and halides in our tests, it missed measured formation enthalpies by 0.07 eV per atom and volumes by 1% on average. Its competing phases and elements may have used any of our builds. Put on one zero, their energies agreed within 0.13 meV per atom in nine of ten, but about one magnetic run in fifty ended in another state."}, "notes": ["A learned potential took the relaxation's first steps, and DFT finished it. No distortion of lower symmetry was looked for, except any that an order of spins or orbitals brings, so the crystal may be unstable against one.", "The hull is built from a list of measured and predicted phases of these elements, in the same method. Most of those were relaxed by a learned potential and then loosely by DFT, which in a few left the potential's cell as it was.", "In our tests the cohesive energies of 22 transition metals missed by 0.4 eV per atom on average, and a compound carries its elements' errors in proportion.", "A label such as F1 counts that element's sites, in the structure's order.", "The formation energy is relative to bcc Cs, fcc Ag, hcp Zn and F₂ molecules.", "Our list of phases has no other structure of this formula, so none was compared.", "r²SCAN puts Cu's and Ag's filled d levels too high, so such a compound's gap is typically 1 to 2 eV too narrow, and can close."], "values": {"formation_energy_eV_per_atom": -2.477, "energy_above_hull_meV_per_atom": 43, "cohesive_energy_eV_per_atom": 3.59, "band_gap_eV": 3.58, "gap_is_direct": false, "least_direct_gap_eV": 3.6, "density_g_per_cm3": 5.48, "volume_Å3_per_atom": 16.1, "magnetic_order": "none", "dimensions_of_bonding": 3, "is_polar": false, "nearest_neighbours_Å": {"Zn–F": 1.95, "Ag–F": 2.8, "Cs–F": 2.94}, "neighbours": {"Cs": "9 F (4 at 2.94, 4 at 3.04 and 1 at 3.20 Å)", "Ag": "12 F (8 at 2.80 and 4 at 2.93 Å) [AgF₁₂ cuboctahedron]", "Zn": "6 F (1 at 1.95, 1 at 2.00 and 4 at 2.07 Å) [ZnF₆ octahedron]", "F1": "2 Zn at 1.95 Å (180° apart) and 4 Ag at 2.93 Å", "F2": "1 Zn at 2.00 Å and 5 Cs (4 at 2.94 and 1 at 3.20 Å)", "F3": "2 Zn at 2.07 Å (176° apart), 2 Ag at 2.80 Å and 2 Cs at 3.04 Å"}, "shortest_distances_of_other_pairs_Å": {"Ag–Zn": 3.52, "Cs–Zn": 3.64, "Zn–Zn": 3.89}, "lowest_mixture_of_other_formulas": [{"formula": "CsZnF3", "space_group": "R-3m", "share_of_atoms": 0.833, "formation_energy_eV_per_atom": -2.793, "structure_is_from": "our own calculations"}, {"formula": "AgF", "space_group": "P6_3/mmc", "share_of_atoms": 0.167, "formation_energy_eV_per_atom": -1.159, "structure_is_from": "our own calculations"}], "energy_above_that_mixture_meV_per_atom": 43}, "structure": {"cell": {"a": 4.145, "c": 22.482}, "sites": [["Cs", "4e", 0, 0, 0.1823], ["Ag", "2a", 0, 0, 0], ["Zn", "4e", 0, 0, 0.4134], ["F", "2b", 0, 0, 0.5], ["F", "4e", 0, 0, 0.3245], ["F", "8g", 0, 0.5, 0.0836]], "relaxed_in": "r²SCAN", "before_relaxation": {"source": "a calculated one from the Alexandria database", "space_group": "I4/mmm", "cell": {"a": 4.233, "c": 22.822}, "sites": [["Cs", "4e", 0, 0, 0.1816], ["Ag", "2a", 0, 0, 0], ["Zn", "4e", 0, 0, 0.4129], ["F", "2b", 0, 0, 0.5], ["F", "4e", 0, 0, 0.3236], ["F", "8g", 0, 0.5, 0.0843]]}}, "notes_on_the_results": {"notes": ["Through its 12 F, Ag shares faces with 4 Ag and 8 Zn, and corners with 4 Ag. Through its 6 F, Zn shares faces with 4 Ag, and corners with 5 Zn (Zn–F–Zn 176 to 180°). That count leaves out Cs.", "The AgF in the mixture lies 20 meV per atom below a measured form, which is in space group Fm-3m (COD 9008598).", "No moments survive from a start with parallel spins.", "The band gap is indirect, from the zone-boundary point k = (0.5, 0, 0.5) to Γ. The least direct gap lies at Γ. Here k is in the reciprocal axes of the conventional cell."]}, "run_times": {"relaxation_and_ground_state": ["The learned potential PET-MAD, first guess at the structure, which DFT may not use (12 atoms): 13 s on 4 vCPUs (AMD EPYC).", "r²SCAN single point, 2 runs (12 atoms): 11 s (243 k-points) and 20 s (49 k-points, spin-polarised) on 4 vCPUs (Intel Xeon).", "r²SCAN relaxation (12 atoms, 49 k-points, 5 steps): 24 s on 4 vCPUs (Intel Xeon).", "r²SCAN single point with band energies, 2 runs (12 atoms, 49 k-points): 15 s (bands at 20 k-points) and 18 s (bands at 47 k-points) on 4 vCPUs (Intel Xeon).", "Together these used 6.7 vCPU-minutes."]}}